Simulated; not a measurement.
{"formula": "Ba2Mg4ZnIn3", "space_group": "P-4m2", "property": "orbital make-up of the electronic states", "method": {"name": "r²SCAN, with Löwdin's projections of the states", "program": "our DFT code", "known_error": "In our tests on 61 crystals, our DFT code and VASP agreed within 0.05 eV on a centre and 1 point on a share nine times in ten, but another choice of orbitals often changes a share by 10 to 60% of itself, and typically moves a centre by 0.1 eV, or by 0.3 for an early metal's d and 0.7 for a metal's p."}, "notes": ["Our DFT code projects the states on free atoms' orbitals, made orthogonal by Löwdin's method, and our own script averages over energy, so counts and shares are approximate.", "A shell's centre is the mean energy of the middle 80% of its filled states, over all its element's atoms, and its marks are the means around their 10% and 90% points. Its count includes its share of the bonds, so a formally empty shell has one too.", "In our tests against measurement (in arXiv:1505.05245 and arXiv:2007.11150), r²SCAN put the d states of Zn and Cd 1.6 to 3.2 eV too high.", "Energies are from the Fermi level, and states are counted down to −17 eV. A shell may have gaps between its marks, so its centre is a mean and needn't be a level. Weight in a distant band can pull a mark far out, and the centre too.", "Densities of states are of both spins, and are converged to about 5%, except beside narrow peaks and in dips. Those at the Fermi level are averaged over about 0.1 eV, so beside a steep edge they take in its tail.", "The rest of the states lies in shells that aren't named, such as most elements' outer s, or in no orbital, as between the atoms. Most metals' empty p shells aren't projected on, so their neighbours' counts and shares take in part of that weight.", "The empty d shell of Ba is projected on for the shares, and not for the counts.", "The d shell of Ba is wide enough to take in part of the neighbours' states, so its weight at the Fermi level can be too high.", "These states are calculated without spin–orbit coupling, which would split Ba 5p and In 5p."], "structure": {"cell": {"a": 4.947, "c": 11.938}, "sites": [["Ba", "2g", 0, 0.5, 0.2554], ["Mg", "1a", 0, 0, 0], ["Mg", "1b", 0.5, 0.5, 0], ["Mg", "2g", 0, 0.5, 0.621], ["Zn", "1c", 0.5, 0.5, 0.5], ["In", "1d", 0, 0, 0.5], ["In", "2g", 0, 0.5, 0.8637]], "relaxed_in": "r²SCAN", "starting_structure": "a calculated one from the Alexandria database"}, "values": {"filled_shells": {"Ba 5p": {"electrons_per_atom": 6.0, "centre_eV": -13.78, "lower_mark_eV": -13.8, "upper_mark_eV": -13.7}, "Zn 3d": {"electrons_per_atom": 10.0, "centre_eV": -7.21, "lower_mark_eV": -7.3, "upper_mark_eV": -7.2}, "In 5s": {"electrons_per_atom": 1.7, "centre_eV": -5.36, "lower_mark_eV": -6.7, "upper_mark_eV": -2.3}, "In 5p": {"electrons_per_atom": 3.5, "centre_eV": -1.41, "lower_mark_eV": -3.7, "upper_mark_eV": -0.3}}, "states_at_the_fermi_level_per_eV_per_atom": 0.64, "mean_states_per_eV_per_atom_in_ranges_from_the_fermi_level": {"−1.5 to 0 eV": 0.6, "−0.3 to 0 eV": 0.68, "0 to 0.3 eV": 0.56, "0 to 1.5 eV": 0.35}, "shares_at_the_fermi_level_percent": {"In 5p": 43, "Ba 5d": 33, "In 5s": 2, "the rest": 22}, "states_at_the_fermi_level_per_eV_per_atom_of_its_element": {"Ba 5d": 1.05, "Zn 3d": 0.005, "In 5s": 0.033, "In 5p": 0.92}}, "ground_state": {"method": "r²SCAN", "program": "our DFT code", "energy_above_hull_meV_per_atom": 68, "magnetic_order": "none"}, "notes_on_the_results": {"notes": ["Within 1.5 eV of the Fermi level the density of states, per eV and atom and averaged over about 0.1 eV, is highest (0.83) at −0.65 eV. It stays above half of that from −1.48 to +0.58 eV. Within 1.5 eV of the Fermi level it is lowest (0.078) at +1.30 eV."]}, "run_times": {"this_property": ["Our DFT code, r²SCAN single point with density of states, 2 runs (10 atoms, 147 k-points, 1,014-point k-mesh for the density of states): 32 to 36 s each on 16 vCPUs (AMD EPYC).", "Of these, the runs added for the analysis of the shells (methods run: r²SCAN) used 8.5 vCPU-minutes.", "Of these, the runs added for the analysis of the Fermi level (methods run: r²SCAN) used 9.6 vCPU-minutes.", "A calculation may also rest on runs that weren't added for it."]}}